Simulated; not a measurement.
{"formula": "Ni2PdSb6", "space_group": "P-31m", "property": "phonon-limited electrical resistivity", "method": {"name": "Harmonic phonons and their coupling to the electrons by linear response in PBEsol, with spin–orbit coupling, and then the Boltzmann equation, whose result our own script scales to the converged plasma energy", "program": "dft", "known_error": "In our tests on 16 heavy metals it gave 0.6 to 1.3 times the measured resistivities, and typically 0.85 times."}, "notes": ["The mesh of phonons stands for a supercell 13 Å wide. The electrons' smearing of 0.4 eV, with which the phonons were calculated, can hide a weak charge-density wave.", "The resistivity that is given without an axis is the inverse of the conductivity's mean over directions, the mean free path is a mean too, and the plasma energy a root mean square.", "In our tests on 19 superconductors, which were without spin–orbit coupling, λ in PBEsol missed the value inferred from experiment by a factor of 1.4 on average.", "It's in PBEsol since the DFT code's linear response in r²SCAN doesn't take spin–orbit coupling."], "caution": "Some of these results are doubtful; see the notes after them.", "values": {"resistivity_300K_microohm_cm": 22, "resistivity_by_axis_300K_microohm_cm": {"a": 24, "c": 18}, "resistivity_rise_300K_percent_per_K": 0.35, "resistivity_77K_microohm_cm": 4.1, "resistivity_of_8nm_wire_along_best_of_three_axes_300K_microohm_cm": 37, "current_weighted_mean_free_path_300K_nm": 12, "drude_lifetime_300K_fs": 18, "electronic_thermal_conductivity_by_wiedemann_franz_300K_W_per_m_K": 34, "plasma_energy_eV": 3.5, "root_mean_square_fermi_speed_1e6_m_per_s": 0.52, "states_of_both_spins_at_fermi_level_per_eV_per_atom": 0.38, "electron_phonon_coupling_lambda": 0.25, "transport_electron_phonon_coupling": 0.26, "phonon_energy_below_which_half_of_the_transport_coupling_lies_meV": 13}, "structure": {"cell": {"a": 6.706, "c": 5.111}, "sites": [["Ni", "2c", "1/3", "2/3", 0], ["Pd", "1b", 0, 0, 0.5], ["Sb", "6k", 0.363, 0, 0.2648]], "relaxed_in": "r²SCAN", "starting_structure": "a calculated one from the Alexandria database"}, "ground_state": {"method": "r²SCAN", "program": "dft", "energy_above_hull_meV_per_atom": 20, "magnetic_order": "none"}, "notes_on_the_results": {"notes": ["The values aren't for the structure given, but for the one to which it relaxes again in PBEsol without spin–orbit coupling, where its volume is 2.4% smaller.", "In μΩ cm, the resistivity is 1207 times the transport coupling, λ_tr, over the square of the plasma energy in eV, times 0.97 for how fully 300 K excites the phonons, and times 0.88 for the rest: the current favours the states that scatter least, and the bands change within kT of the Fermi level. The rise with temperature and the value at 77 K are by Ziman's formula, which at 77 K lay 10 to 80% above the full Boltzmann equation in our tests.", "The wire is a square one along c, the best of three directions at right angles, whose walls scatter every electron diffusely.", "The mean free path isn't scaled to the converged plasma energy, and its convergence with the mesh for the Fermi surface wasn't checked. With an eighth of the points on the mesh for the Fermi surface, the resistivity comes out 1% higher, and changes by up to 5% along single directions, and the wire's differs by 11%. The density of states on the mesh for the Fermi surface is 4% above the converged one, so λ is probably about as much too high. The phonons' own mesh wasn't refined. The phonons were calculated directly at only some of the wavevectors that would double the primitive cell, so an instability there could be missed. They are only interpolated at q = (0, 0, 0.5) and q = (0.5, 0, 0.5) in the reciprocal axes of the cell that is given."]}, "run_times": {"this_property": ["PBEsol single point, 2 runs (9 atoms): 4 s (80 k-points) and 11 s (640 k-points) on 4 vCPUs (AMD EPYC).", "PBEsol relaxation (9 atoms, 288 k-points, 6 steps): 45 s on 4 vCPUs (AMD EPYC).", "PBEsol+SOC DFPT electron–phonon coupling with its ground state, Boltzmann resistivity and Eliashberg equations (9 atoms, 96 k-points, 12-point q-mesh, 2,592-point fine k- and q-mesh): 4.6 h on 60 vCPUs (AMD EPYC).", "Together these used 279 vCPU-hours."]}}